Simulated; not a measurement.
{"material": "amorphous SiO₂/largely crystalline HfO₂ with an oxide layer of 75% Li and 25% W", "family": "dipole layers between amorphous silica and largely crystalline hafnia", "design": {"dopant": "Li", "codopant": "W", "share": 25}, "added_cations_1e14_per_cm2": {"Li": 5.44, "W": 1.81}, "method": "Learned potentials made this structure. NEP89 quenched the two films, and PET-MAD relaxed them, and then, with every mass set to 25 u, melted the middle of the stack at 5000 K, held it at 3200 K for 4.5 ps, cooled it to 1400 K in 9 ps and then to 100 K, and relaxed it. r²SCAN at 500 eV (PAW, Γ point, dipole correction) then relaxed it for up to 12 steps, towards 0.12 eV/Å. Atoms tagged 0 stayed where the potentials put them, and those tagged 2 moved as one body. The undoped stacks' and crystalline oxides' values were calculated beforehand in the DFT code, with the same PAW files. A threshold shift is the vacuum step of a blank, which is the same stack with a layer of HfO₂, less this stack's.", "check_against_measurements": "This method missed its check: for six elements, differences between mean shifts were 0.32 V off, where 0.25 was allowed and predicting no change gives 0.44. That supports a large change's direction, and not its size. The other quantities are unchecked. No measured shift was compared for Li. No measured shift was compared for W.", "limits": "There is no silicon channel, gate metal or fixed charge, and the layer was put at the interface by hand. The potentials have no explicit long-range electrostatics. PET-MAD's energies favour large dipoles more than r²SCAN's do, so it probably exaggerates differences between layers. The slab's free faces can set its gap. The melt's height is fixed by an assumed volume for each oxide, which the added thickness mostly repeats.", "note": "This is one small glass. Its step scatters from glass to glass by 0.6 to 1.2 V, depending on the layer, so only the mean of many is a prediction. A state's shares are as the DFT code divides it among the atoms, and another division would give other shares.", "zero_of_the_shifts": "The blank only adds HfO₂ to HfO₂, which should shift nothing, yet its vacuum step lies 0.26 ± 0.05 V from that of the stack with no layer, for an unknown cause. So the zero of these shifts is unsure by about that much, and those from the blank were mostly more negative than the measured ones.", "threshold_shift_of_all_cells_V": {"mean": -0.741, "standard_error": 0.079, "cells": 127, "mean_from_the_stack_with_no_layer": -0.474}, "r2SCAN": {"vacuum_step_hafnia_less_silica_eV": -1.569, "slab_gap_eV": 3.926, "highest_filled_state_shares": {"O": 0.94, "Si": 0.03, "Hf": 0.0, "W": 0.0, "Li": 0.02}, "lowest_empty_state_shares": {"O": 0.42, "Si": 0.0, "Hf": 0.16, "W": 0.41, "Li": 0.01}, "threshold_shift_V": 0.479, "largest_force_left_eV_per_angstrom": 0.115, "dopants": {"Li": {"effective_coordination_number": 2.79, "oxygen_bond_angstrom": 1.942, "share_of_its_oxygens_on_Si": 0.57, "share_of_its_oxygens_on_Hf": 0.36}, "W": {"effective_coordination_number": 4.24, "oxygen_bond_angstrom": 1.824, "share_of_its_oxygens_on_Si": 0.3, "share_of_its_oxygens_on_Hf": 0.4}}, "Si_O_Si_bridges": 44, "oxygens_on_one_Si": 8, "O_O_bonds": 0}, "structure_from_the_learned_potentials": {"cell_angstrom": [10.5, 10.5, 29.0], "elements": "O O O Si O O Si Si O O O O O O Si O O Si Si O O O Si O O Si Si Si Si O O O Si Si O O O O O O O O O Si O Si O O O O O O Si Si Si O Si O Si O Si O O Si O Si Si O O O O O O O Hf Hf O O O Hf O O O Hf O Hf Hf O O O O Hf O Hf O O Hf O Hf O Hf O O Hf O Hf O O O O O O Hf O O O O Hf Hf Hf O O O O O Hf O Hf O O O Hf Hf Hf O O Hf O Hf O O O O O O W Li O W O O O Li O O Li Li O O Li Li", "tags": "01010100010011000111100111110000001010000111001100110011100000001111001121211112211112222111111121111222212212222111221122211112121121122122112111111111111111111", "positions_angstrom": [[1.491, 1.993, 9.081], [2.102, 3.89, 10.631], [9.067, 2.102, 5.575], [5.124, 0.016, 13.428], [9.126, 8.83, 7.733], [1.959, 3.329, 15.805], [10.117, 4.784, 8.457], [3.852, 3.66, 6.744], [1.049, 8.034, 7.799], [5.442, 8.158, 10.39], [8.272, 7.332, 5.732], [5.706, 0.946, 8.302], [7.365, 2.193, 9.963], [0.29, 10.136, 9.276], [5.2, 6.271, 7.359], [8.322, 10.027, 5.537], [3.523, 3.583, 8.304], [0.677, 0.988, 10.052], [2.521, 5.018, 11.682], [2.753, 2.151, 13.163], [8.673, 8.889, 12.051], [2.605, 4.09, 5.832], [10.39, 8.672, 8.735], [5.345, 1.399, 14.177], [9.394, 6.324, 12.09], [8.482, 2.275, 11.154], [7.649, 10.098, 11.747], [8.716, 5.197, 11.087], [1.323, 4.971, 6.206], [8.034, 4.657, 5.929], [4.728, 7.453, 6.353], [4.507, 6.543, 8.806], [7.152, 0.854, 9.053], [3.943, 8.838, 6.649], [2.846, 8.386, 10.478], [4.949, 4.838, 6.654], [9.912, 4.792, 10.023], [9.481, 3.463, 7.753], [6.614, 1.457, 5.856], [8.233, 0.871, 7.834], [0.058, 4.29, 5.467], [7.385, 10.128, 10.114], [1.688, 6.275, 11.112], [4.117, 8.038, 9.519], [1.112, 4.947, 7.834], [1.286, 8.006, 6.187], [1.595, 0.644, 11.336], [3.71, 1.973, 10.526], [4.82, 10.1, 6.222], [6.773, 6.34, 7.62], [7.402, 5.804, 10.468], [9.884, 7.797, 9.987], [9.26, 3.594, 6.136], [5.319, 1.043, 6.712], [2.766, 2.884, 9.558], [3.217, 7.508, 12.93], [3.012, 1.261, 11.846], [9.29, 6.03, 7.817], [9.034, 8.709, 6.108], [0.013, 8.662, 5.459], [8.076, 6.075, 6.736], [2.578, 8.879, 5.798], [1.52, 6.485, 5.709], [8.101, 0.973, 6.211], [6.389, 9.751, 12.702], [2.144, 7.693, 11.759], [9.824, 7.818, 11.623], [0.729, 8.37, 12.206], [3.565, 8.89, 8.228], [4.25, 2.17, 6.316], [8.112, 1.084, 12.219], [4.46, 4.22, 14.496], [6.96, 5.36, 22.835], [2.698, 0.607, 15.924], [4.248, 5.597, 22.935], [4.633, 9.347, 19.237], [5.696, 6.543, 13.456], [2.281, 3.693, 19.473], [9.023, 6.865, 14.916], [4.364, 1.694, 22.974], [8.272, 0.246, 22.977], [8.151, 5.256, 17.151], [9.942, 3.745, 18.472], [9.971, 8.894, 19.312], [5.147, 3.4, 19.359], [7.029, 7.288, 22.148], [1.466, 3.553, 21.366], [5.326, 7.31, 23.368], [0.046, 3.477, 22.954], [6.166, 0.14, 19.541], [5.763, 7.812, 18.582], [1.299, 3.678, 17.594], [6.705, 8.048, 15.966], [1.918, 0.056, 17.625], [8.403, 1.335, 20.55], [2.835, 6.635, 19.924], [9.622, 9.068, 22.77], [0.973, 10.228, 19.584], [4.743, 8.465, 16.094], [7.664, 4.11, 19.829], [9.094, 1.784, 18.695], [8.088, 8.046, 23.541], [8.375, 6.17, 21.004], [9.238, 5.097, 22.529], [5.755, 1.944, 21.541], [3.521, 2.258, 15.065], [2.778, 2.104, 21.893], [4.958, 5.384, 21.12], [8.807, 10.186, 18.235], [2.394, 5.01, 22.372], [3.043, 10.486, 23.134], [8.547, 9.001, 21.06], [6.45, 3.866, 21.387], [8.61, 7.481, 18.488], [3.372, 9.438, 20.825], [4.129, 5.272, 11.791], [10.321, 6.757, 23.014], [4.237, 8.924, 22.604], [7.252, 8.79, 17.699], [5.482, 1.726, 18.242], [4.695, 3.644, 23.449], [5.556, 0.005, 23.094], [8.083, 3.284, 22.433], [7.441, 2.009, 17.701], [0.418, 7.097, 19.615], [8.98, 5.458, 19.206], [0.459, 5.779, 17.095], [9.449, 1.789, 22.311], [3.278, 8.585, 17.719], [0.27, 0.34, 22.922], [3.589, 0.647, 18.678], [3.852, 4.921, 19.319], [6.892, 0.104, 21.469], [1.865, 7.106, 18.128], [3.81, 6.769, 15.417], [2.941, 7.338, 22.83], [1.751, 0.208, 21.401], [2.905, 5.347, 17.64], [1.358, 6.815, 21.623], [5.863, 8.758, 21.201], [0.403, 1.892, 20.834], [0.05, 5.023, 20.899], [0.9, 8.784, 21.737], [0.731, 8.751, 17.56], [4.851, 2.478, 16.588], [9.457, 5.563, 15.979], [6.413, 2.301, 15.48], [5.554, 10.044, 17.242], [4.102, 5.833, 13.829], [9.799, 4.123, 15.053], [8.499, 3.735, 11.846], [4.034, 0.064, 12.229], [1.087, 3.755, 14.141], [9.886, 1.812, 10.529], [0.638, 1.679, 17.739], [7.278, 7.35, 14.255], [7.106, 7.47, 9.663], [2.229, 4.972, 13.29], [4.608, 9.376, 14.436], [4.993, 8.173, 12.244], [5.596, 5.826, 10.778]]}, "structure_after_r2SCAN": {"cell_angstrom": [10.5, 10.5, 29.0], "elements": "O O O Si O O Si Si O O O O O O Si O O Si Si O O O Si O O Si Si Si Si O O O Si Si O O O O O O O O O Si O Si O O O O O O Si Si Si O Si O Si O Si O O Si O Si Si O O O O O O O Hf Hf O O O Hf O O O Hf O Hf Hf O O O O Hf O Hf O O Hf O Hf O Hf O O Hf O Hf O O O O O O Hf O O O O Hf Hf Hf O O O O O Hf O Hf O O O Hf Hf Hf O O Hf O Hf O O O O O O W Li O W O O O Li O O Li Li O O Li Li", "tags": "01010100010011000111100111110000001010000111001100110011100000001111001121211112211112222111111121111222212212222111221122211112121121122122112111111111111111111", "positions_angstrom": [[1.491, 1.993, 9.081], [2.157, 3.804, 10.678], [9.067, 2.102, 5.575], [5.211, -0.113, 13.335], [9.126, 8.83, 7.733], [2.211, 3.168, 15.773], [10.117, 4.784, 8.457], [3.852, 3.66, 6.744], [1.049, 8.034, 7.799], [5.488, 8.208, 10.318], [8.272, 7.332, 5.732], [5.706, 0.946, 8.302], [7.367, 2.193, 9.964], [0.275, 10.138, 9.285], [5.2, 6.271, 7.359], [8.322, 10.027, 5.537], [3.523, 3.583, 8.304], [0.685, 0.984, 10.06], [2.614, 4.938, 11.708], [2.878, 2.078, 13.144], [8.826, 8.952, 12.027], [2.605, 4.09, 5.832], [10.39, 8.672, 8.735], [5.505, 1.277, 14.047], [9.348, 6.344, 12.085], [8.485, 2.274, 11.156], [7.73, 10.083, 11.707], [8.714, 5.192, 11.069], [1.323, 4.971, 6.206], [8.034, 4.657, 5.929], [4.728, 7.453, 6.353], [4.507, 6.543, 8.806], [7.152, 0.854, 9.053], [3.943, 8.838, 6.649], [2.862, 8.332, 10.478], [4.949, 4.838, 6.654], [9.931, 4.795, 10.029], [9.481, 3.463, 7.753], [6.614, 1.457, 5.856], [8.233, 0.871, 7.834], [0.058, 4.29, 5.467], [7.448, 10.124, 10.085], [1.769, 6.19, 11.15], [4.136, 8.051, 9.512], [1.112, 4.947, 7.834], [1.286, 8.006, 6.187], [1.625, 0.624, 11.326], [3.75, 1.892, 10.475], [4.82, 10.1, 6.222], [6.773, 6.34, 7.62], [7.403, 5.767, 10.414], [9.962, 7.765, 9.99], [9.26, 3.594, 6.136], [5.319, 1.043, 6.712], [2.792, 2.84, 9.555], [3.36, 7.408, 12.9], [3.075, 1.188, 11.815], [9.29, 6.03, 7.817], [9.034, 8.709, 6.108], [0.013, 8.662, 5.459], [8.076, 6.075, 6.736], [2.578, 8.879, 5.798], [1.52, 6.485, 5.709], [8.101, 0.973, 6.211], [6.465, 9.635, 12.594], [2.234, 7.611, 11.779], [9.9, 7.805, 11.62], [0.815, 8.266, 12.252], [3.565, 8.89, 8.228], [4.25, 2.17, 6.316], [8.113, 1.08, 12.217], [4.663, 4.118, 14.438], [7.356, 5.147, 22.761], [3.002, 0.463, 15.874], [4.644, 5.384, 22.861], [5.034, 9.143, 19.172], [5.858, 6.432, 13.401], [2.686, 3.488, 19.414], [9.377, 6.766, 14.963], [4.761, 1.482, 22.9], [8.668, 0.033, 22.903], [8.473, 5.028, 17.08], [10.28, 3.513, 18.404], [10.331, 8.679, 19.212], [5.522, 3.184, 19.282], [7.426, 7.075, 22.075], [1.862, 3.34, 21.292], [5.722, 7.097, 23.294], [0.442, 3.265, 22.88], [6.484, -0.005, 19.508], [6.161, 7.601, 18.498], [1.638, 3.452, 17.587], [6.955, 7.82, 15.807], [2.271, -0.162, 17.57], [8.801, 1.115, 20.47], [3.212, 6.425, 19.839], [10.018, 8.855, 22.696], [1.329, 10.005, 19.521], [5.026, 8.314, 16.004], [8.043, 3.903, 19.757], [9.433, 1.548, 18.597], [8.485, 7.833, 23.468], [8.771, 5.958, 20.93], [9.634, 4.884, 22.455], [6.151, 1.731, 21.468], [3.769, 2.126, 15.022], [3.175, 1.891, 21.819], [5.354, 5.172, 21.046], [9.135, 9.943, 18.134], [2.79, 4.797, 22.298], [3.439, 10.274, 23.06], [8.943, 8.788, 20.986], [6.846, 3.653, 21.313], [8.985, 7.249, 18.386], [3.765, 9.225, 20.754], [4.226, 5.172, 11.75], [10.717, 6.544, 22.941], [4.634, 8.711, 22.53], [7.626, 8.508, 17.524], [5.827, 1.526, 18.149], [5.091, 3.432, 23.375], [5.952, -0.208, 23.021], [8.479, 3.072, 22.359], [7.785, 1.792, 17.613], [0.79, 6.888, 19.534], [9.361, 5.249, 19.132], [0.787, 5.553, 17.066], [9.846, 1.576, 22.237], [3.643, 8.404, 17.666], [0.666, 0.127, 22.848], [3.953, 0.436, 18.601], [4.255, 4.724, 19.226], [7.288, -0.108, 21.395], [2.238, 6.893, 18.042], [3.976, 6.651, 15.39], [3.337, 7.125, 22.756], [2.148, -0.005, 21.327], [3.27, 5.135, 17.571], [1.754, 6.602, 21.549], [6.259, 8.546, 21.127], [0.808, 1.679, 20.772], [0.44, 4.805, 20.818], [1.296, 8.571, 21.664], [1.094, 8.538, 17.477], [5.157, 2.297, 16.5], [9.789, 5.38, 15.935], [6.662, 2.129, 15.328], [5.946, 9.821, 17.178], [4.267, 5.729, 13.8], [10.051, 3.997, 14.9], [8.492, 3.739, 11.838], [4.072, -0.034, 12.185], [1.328, 3.515, 14.096], [9.903, 1.815, 10.558], [0.983, 1.457, 17.696], [7.594, 7.066, 14.154], [7.093, 7.424, 9.62], [2.373, 4.891, 13.32], [4.77, 9.256, 14.382], [5.212, 7.98, 12.191], [5.578, 5.563, 10.539]]}, "run_times": ["melt and quench of 2 cells with the learned potential PET-MAD, 64 runs (161 atoms): 2,930 to 5,419 s each on 4 vCPUs (AMD EPYC, Intel Xeon).", "r²SCAN relaxation, 127 runs (161 atoms): 95 to 744 s each on 16 vCPUs (AMD EPYC, Intel Xeon).", "HSE06 single point, 4 runs (161 atoms): 447 to 603 s each on 16 vCPUs (AMD EPYC, Intel Xeon)."]}